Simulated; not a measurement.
{"material": "amorphous SiO₂/largely crystalline HfO₂ with an oxide layer of 75% Ga and 25% Tl", "family": "dipole layers between amorphous silica and largely crystalline hafnia", "design": {"dopant": "Tl", "codopant": "Ga", "share": 75}, "added_cations_1e14_per_cm2": {"Ga": 5.44, "Tl": 1.81}, "method": "Learned potentials made this structure. NEP89 quenched the two films, and PET-MAD relaxed them, and then, with every mass set to 25 u, melted the middle of the stack at 5000 K, held it at 3200 K for 4.5 ps, cooled it to 1400 K in 9 ps and then to 100 K, and relaxed it. r²SCAN at 500 eV (PAW, Γ point, dipole correction) then relaxed it for up to 12 steps, towards 0.12 eV/Å. Atoms tagged 0 stayed where the potentials put them, and those tagged 2 moved as one body. The undoped stacks' and crystalline oxides' values were calculated beforehand in the DFT code, with the same PAW files. A threshold shift is the vacuum step of a blank, which is the same stack with a layer of HfO₂, less this stack's.", "check_against_measurements": "This method missed its check: for six elements, differences between mean shifts were 0.32 V off, where 0.25 was allowed and predicting no change gives 0.44. That supports a large change's direction, and not its size. The other quantities are unchecked. No measured shift was compared for Ga. No measured shift was compared for Tl.", "limits": "There is no silicon channel, gate metal or fixed charge, and the layer was put at the interface by hand. The potentials have no explicit long-range electrostatics. PET-MAD's energies favour large dipoles more than r²SCAN's do, so it probably exaggerates differences between layers. The slab's free faces can set its gap. The melt's height is fixed by an assumed volume for each oxide, which the added thickness mostly repeats.", "note": "This is one small glass. Its step scatters from glass to glass by 0.6 to 1.2 V, depending on the layer, so only the mean of many is a prediction. A state's shares are as the DFT code divides it among the atoms, and another division would give other shares.", "zero_of_the_shifts": "The blank only adds HfO₂ to HfO₂, which should shift nothing, yet its vacuum step lies 0.26 ± 0.05 V from that of the stack with no layer, for an unknown cause. So the zero of these shifts is unsure by about that much, and those from the blank were mostly more negative than the measured ones.", "threshold_shift_of_all_cells_V": {"mean": -0.435, "standard_error": 0.077, "cells": 125, "mean_from_the_stack_with_no_layer": -0.174}, "r2SCAN": {"vacuum_step_hafnia_less_silica_eV": -1.213, "slab_gap_eV": 4.056, "highest_filled_state_shares": {"O": 0.93, "Si": 0.01, "Hf": 0.03, "Tl": 0.03, "Ga": 0.0}, "lowest_empty_state_shares": {"O": 0.42, "Si": 0.0, "Hf": 0.55, "Tl": 0.01, "Ga": 0.02}, "threshold_shift_V": -0.609, "largest_force_left_eV_per_angstrom": 0.104, "dopants": {"Ga": {"effective_coordination_number": 4.08, "oxygen_bond_angstrom": 1.857, "share_of_its_oxygens_on_Si": 0.43, "share_of_its_oxygens_on_Hf": 0.62}, "Tl": {"effective_coordination_number": 6.1, "oxygen_bond_angstrom": 2.922, "share_of_its_oxygens_on_Si": 0.62, "share_of_its_oxygens_on_Hf": 0.44}}, "Si_O_Si_bridges": 42, "oxygens_on_one_Si": 12, "O_O_bonds": 0}, "structure_from_the_learned_potentials": {"cell_angstrom": [10.5, 10.5, 29.0], "elements": "O O Si O O O O O O Si Si Si Si O O Si O Si O O O Si Si O O Si O O Si O O O O Si O Si Si O O Si O O O O O O O O Si O O O Si O O O O Si Si Si Si O Si Si O O O O O Si O O Hf O O Hf O Hf Hf O O O Hf Hf O O Hf O Hf O Hf O O O Hf O Hf O O O O O Hf O O O O O O O O O O O O O O O O Hf O O Hf Hf O O O Hf O O Hf Hf O O O Hf O O Hf Hf O Hf Hf Hf Tl O O O Ga O O O Tl Ga O O O Ga Ga Ga O Ga", "tags": "110010010100100011101110111010101001111001101001011001010110000100111010212121212121211122222212111112212222111211112111111211222211222212212122111111111111111111", "positions_angstrom": [[0.266, 3.404, 12.943], [4.428, 8.64, 10.043], [0.344, 5.976, 6.348], [9.718, 9.804, 5.536], [4.195, 3.28, 10.753], [4.152, 6.838, 8.034], [7.251, 0.693, 5.42], [10.018, 4.615, 10.768], [0.529, 8.757, 7.655], [7.177, 1.936, 11.816], [0.458, 9.596, 9.027], [3.5, 6.407, 6.608], [6.377, 6.068, 11.508], [6.832, 5.11, 6.898], [0.654, 3.058, 8.079], [5.507, 4.121, 6.766], [6.611, 10.123, 9.955], [8.666, 10.104, 13.104], [8.161, 5.743, 9.293], [6.113, 8.684, 8.04], [2.001, 2.312, 10.217], [5.484, 3.602, 9.884], [9.001, 5.845, 10.688], [4.323, 5.068, 6.151], [10.019, 9.448, 12.454], [10.248, 8.691, 11.039], [1.487, 4.293, 15.288], [5.189, 3.599, 8.274], [0.68, 2.076, 9.374], [5.562, 2.706, 5.894], [7.904, 5.664, 11.872], [8.28, 10.356, 7.624], [6.009, 1.925, 12.935], [6.818, 10.139, 8.307], [4.544, 0.043, 5.504], [3.127, 2.249, 11.361], [4.929, 4.182, 16.538], [7.909, 0.463, 11.96], [1.238, 8.979, 10.347], [5.759, 1.071, 6.058], [3.595, 9.379, 7.655], [6.557, 7.606, 11.014], [6.64, 2.513, 10.365], [9.48, 6.137, 7.277], [2.788, 2.67, 12.889], [8.721, 3.647, 7.628], [3.735, 7.748, 5.646], [9.869, 7.14, 11.084], [0.486, 8.895, 6.021], [10.021, 2.119, 10.517], [9.482, 9.368, 9.771], [1.92, 6.02, 6.825], [4.563, 8.34, 8.459], [8.338, 2.997, 12.255], [1.916, 9.595, 5.576], [5.817, 5.128, 10.335], [0.292, 7.362, 5.451], [5.784, 9.02, 10.858], [4.314, 5.874, 13.951], [8.717, 0.44, 6.152], [3.476, 9.358, 6.026], [0.119, 4.393, 5.869], [10.071, 3.192, 6.863], [9.834, 3.271, 11.658], [9.642, 1.796, 6.151], [0.574, 0.648, 8.651], [5.498, 9.446, 12.435], [3.662, 0.736, 11.511], [4.702, 4.652, 15.001], [8.234, 5.179, 7.765], [8.937, 0.606, 14.364], [5.866, 0.78, 7.654], [6.662, 5.929, 22.053], [10.031, 0.449, 19.917], [4.913, 7.042, 21.762], [6.972, 6.977, 17.916], [6.66, 4.556, 23.525], [5.085, 1.824, 19.196], [1.414, 3.265, 23.153], [6.619, 10.153, 15.737], [3.164, 4.556, 23.524], [3.758, 4.454, 17.589], [8.413, 8.515, 23.149], [1.485, 10.143, 19.379], [1.416, 9.77, 21.566], [2.942, 5.584, 13.194], [8.488, 4.585, 19.441], [0.185, 8.483, 19.351], [3.162, 5.929, 22.05], [3.162, 9.806, 23.525], [10.163, 0.682, 22.049], [10.163, 4.558, 23.526], [3.163, 2.115, 23.58], [6.663, 7.365, 23.578], [1.308, 6.777, 19.137], [1.414, 4.52, 21.569], [0.138, 5.04, 16.432], [6.799, 5.833, 19.84], [9.878, 3.119, 16.67], [4.401, 7.358, 14.62], [6.094, 5.075, 17.255], [8.411, 4.52, 21.57], [8.413, 3.265, 23.152], [8.617, 5.627, 17.783], [10.163, 2.117, 23.577], [3.162, 7.364, 23.575], [4.913, 1.794, 21.762], [10.163, 7.368, 23.577], [8.44, 0.613, 17.676], [2.718, 8.456, 19.189], [6.609, 0.62, 19.938], [8.411, 9.77, 21.565], [6.927, 7.471, 15.796], [0.765, 7.008, 17.179], [8.491, 8.446, 17.946], [2.982, 5.727, 19.958], [8.412, 7.044, 21.761], [3.672, 3.142, 19.75], [6.648, 8.553, 19.476], [5.824, 8.702, 14.461], [9.903, 3.138, 19.496], [4.84, 0.061, 17.908], [10.128, 1.745, 18.062], [6.662, 0.679, 22.052], [1.542, 1.797, 18.736], [3.404, 0.376, 19.972], [10.162, 9.808, 23.518], [1.414, 8.515, 23.149], [4.912, 9.767, 21.568], [1.414, 1.796, 21.762], [8.21, 9.846, 19.41], [1.717, 3.588, 19.638], [4.914, 4.518, 21.567], [6.664, 2.115, 23.578], [6.663, 9.806, 23.524], [4.913, 8.513, 23.151], [10.126, 5.835, 20.017], [8.412, 1.796, 21.761], [3.162, 0.679, 22.053], [4.856, 5.033, 19.218], [1.412, 7.045, 21.76], [4.68, 9.056, 19.368], [10.162, 5.93, 22.053], [4.914, 3.264, 23.151], [7.831, 3.789, 14.771], [1.191, 4.817, 18.233], [9.486, 5.929, 14.99], [4.947, 7.138, 18.473], [8.423, 10.335, 15.991], [4.413, 10.463, 14.665], [6.333, 3.352, 19.282], [5.215, 2.502, 16.712], [1.06, 1.351, 14.734], [1.877, 4.156, 13.529], [0.614, 10.301, 17.498], [5.57, 5.95, 12.889], [9.588, 8.899, 15.66], [5.175, 0.725, 16.198], [10.306, 8.573, 17.375], [8.619, 7.477, 14.977], [7.82, 8.741, 13.637], [4.707, 0.643, 12.956]]}, "structure_after_r2SCAN": {"cell_angstrom": [10.5, 10.5, 29.0], "elements": "O O Si O O O O O O Si Si Si Si O O Si O Si O O O Si Si O O Si O O Si O O O O Si O Si Si O O Si O O O O O O O O Si O O O Si O O O O Si Si Si Si O Si Si O O O O O Si O O Hf O O Hf O Hf Hf O O O Hf Hf O O Hf O Hf O Hf O O O Hf O Hf O O O O O Hf O O O O O O O O O O O O O O O O Hf O O Hf Hf O O O Hf O O Hf Hf O O O Hf O O Hf Hf O Hf Hf Hf Tl O O O Ga O O O Tl Ga O O O Ga Ga Ga O Ga", "tags": "110010010100100011101110111010101001111001101001011001010110000100111010212121212121211122222212111112212222111211112111111211222211222212212122111111111111111111", "positions_angstrom": [[0.353, 3.357, 12.851], [4.42, 8.619, 10.04], [0.344, 5.976, 6.348], [9.718, 9.804, 5.536], [4.191, 3.244, 10.688], [4.152, 6.838, 8.034], [7.251, 0.693, 5.42], [10.007, 4.622, 10.756], [0.529, 8.757, 7.655], [7.203, 1.963, 11.779], [0.458, 9.596, 9.027], [3.5, 6.407, 6.608], [6.385, 6.161, 11.484], [6.832, 5.11, 6.898], [0.654, 3.058, 8.079], [5.507, 4.121, 6.766], [6.579, 10.167, 9.934], [8.66, 10.121, 13.0], [8.142, 5.73, 9.294], [6.113, 8.684, 8.04], [1.95, 2.333, 10.245], [5.493, 3.629, 9.881], [8.989, 5.847, 10.688], [4.323, 5.068, 6.151], [10.046, 9.472, 12.41], [10.268, 8.676, 11.02], [1.581, 4.415, 15.141], [5.189, 3.599, 8.274], [0.66, 2.076, 9.368], [5.562, 2.706, 5.894], [7.887, 5.694, 11.873], [8.28, 10.356, 7.624], [6.013, 1.907, 12.868], [6.818, 10.139, 8.307], [4.544, 0.043, 5.504], [3.135, 2.227, 11.315], [4.962, 4.228, 16.363], [7.937, 0.493, 11.85], [1.252, 8.968, 10.327], [5.759, 1.071, 6.058], [3.595, 9.379, 7.655], [6.633, 7.644, 10.872], [6.682, 2.58, 10.339], [9.48, 6.137, 7.277], [2.879, 2.654, 12.862], [8.721, 3.647, 7.628], [3.735, 7.748, 5.646], [9.879, 7.13, 11.078], [0.486, 8.895, 6.021], [9.966, 2.129, 10.465], [9.486, 9.348, 9.759], [1.92, 6.02, 6.825], [4.563, 8.34, 8.459], [8.36, 3.012, 12.259], [1.916, 9.595, 5.576], [5.758, 5.152, 10.406], [0.292, 7.362, 5.451], [5.795, 9.025, 10.807], [4.285, 5.977, 13.88], [8.717, 0.44, 6.152], [3.476, 9.358, 6.026], [0.119, 4.393, 5.869], [10.071, 3.192, 6.863], [9.839, 3.268, 11.628], [9.642, 1.796, 6.151], [0.574, 0.648, 8.651], [5.492, 9.432, 12.37], [3.645, 0.706, 11.43], [4.718, 4.687, 14.824], [8.234, 5.179, 7.765], [8.912, 0.641, 14.243], [5.866, 0.78, 7.654], [6.723, 6.022, 21.825], [10.096, 0.546, 19.691], [4.974, 7.136, 21.534], [7.025, 7.054, 17.727], [6.722, 4.649, 23.297], [5.149, 1.911, 18.981], [1.476, 3.359, 22.925], [6.618, 10.133, 15.572], [3.225, 4.65, 23.296], [3.793, 4.498, 17.417], [8.474, 8.609, 22.921], [1.543, 10.232, 19.148], [1.477, 9.864, 21.338], [3.003, 5.61, 12.999], [8.543, 4.661, 19.229], [0.229, 8.578, 19.119], [3.223, 6.022, 21.823], [3.223, 9.899, 23.297], [10.224, 0.776, 21.821], [10.224, 4.652, 23.298], [3.224, 2.209, 23.352], [6.724, 7.459, 23.35], [1.361, 6.866, 18.921], [1.475, 4.613, 21.341], [0.191, 5.13, 16.238], [6.865, 5.917, 19.63], [9.915, 3.207, 16.446], [4.273, 7.403, 14.673], [6.121, 5.137, 17.069], [8.472, 4.614, 21.342], [8.474, 3.358, 22.925], [8.66, 5.706, 17.571], [10.224, 2.211, 23.349], [3.223, 7.458, 23.348], [4.974, 1.887, 21.535], [10.224, 7.462, 23.349], [8.477, 0.7, 17.476], [2.766, 8.543, 18.972], [6.681, 0.713, 19.719], [8.472, 9.863, 21.337], [6.957, 7.466, 15.61], [0.815, 7.092, 16.964], [8.533, 8.54, 17.712], [3.038, 5.816, 19.739], [8.473, 7.138, 21.534], [3.732, 3.212, 19.569], [6.704, 8.643, 19.27], [5.78, 8.649, 14.346], [9.958, 3.216, 19.267], [4.908, 0.114, 17.73], [10.183, 1.829, 17.833], [6.724, 0.773, 21.825], [1.602, 1.882, 18.484], [3.455, 0.465, 19.752], [10.223, 9.902, 23.291], [1.475, 8.609, 22.921], [4.974, 9.86, 21.34], [1.475, 1.89, 21.534], [8.272, 9.921, 19.196], [1.79, 3.661, 19.41], [4.975, 4.611, 21.339], [6.725, 2.209, 23.351], [6.724, 9.9, 23.296], [4.974, 8.606, 22.924], [10.17, 5.936, 19.791], [8.474, 1.89, 21.534], [3.224, 0.773, 21.825], [4.909, 5.118, 19.019], [1.474, 7.139, 21.533], [4.731, 9.126, 19.185], [10.223, 6.024, 21.825], [4.975, 3.358, 22.923], [7.865, 3.84, 14.783], [1.239, 4.91, 18.033], [9.509, 5.958, 14.787], [5.0, 7.212, 18.284], [8.42, 10.329, 15.843], [4.385, 10.463, 14.561], [6.394, 3.432, 19.077], [5.241, 2.544, 16.553], [1.114, 1.23, 14.494], [1.956, 4.171, 13.402], [0.651, 10.384, 17.258], [5.592, 6.32, 12.89], [9.605, 8.923, 15.441], [5.209, 0.76, 16.023], [10.361, 8.653, 17.142], [8.638, 7.503, 14.759], [7.807, 8.749, 13.468], [4.706, 0.636, 12.868]]}, "run_times": ["melt and quench of 2 cells with the learned potential PET-MAD, 64 runs (162 atoms): 3,101 to 7,456 s each on 4 vCPUs (AMD EPYC, Intel Xeon).", "r²SCAN relaxation, 126 runs (162 atoms): 112 to 1,014 s each on 16 vCPUs (AMD EPYC, Intel Xeon).", "HSE06 single point, 4 runs (162 atoms): 435 to 557 s each on 16 vCPUs (AMD EPYC)."]}